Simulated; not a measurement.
{"formula": "Y6C2Se3S", "space_group": "C2/m", "property": "orbital make-up of the electronic states", "method": {"name": "r²SCAN, with Löwdin's projections of the states", "program": "our DFT code", "known_error": "In our tests on 61 crystals, our DFT code and VASP agreed within 0.05 eV on a centre and 1 point on a share nine times in ten, but another choice of orbitals often changes a share by 10 to 60% of itself, and typically moves a centre by 0.1 eV, or by 0.3 for an early metal's d and 0.7 for a metal's p."}, "notes": ["Our DFT code projects the states on free atoms' orbitals, made orthogonal by Löwdin's method, and our own script averages over energy, so counts and shares are approximate.", "A shell's centre is the mean energy of the middle 80% of its filled states, over all its element's atoms, and its marks are the means around their 10% and 90% points. Its count includes its share of the bonds, so a formally empty shell has one too.", "Energies are from the Fermi level, and states are counted down to −17 eV. A shell may have gaps between its marks, so its centre is a mean and needn't be a level. Weight in a distant band can pull a mark far out, and the centre too.", "Densities of states are of both spins, and are converged to about 5%, except beside narrow peaks and in dips. Those at the Fermi level are averaged over about 0.1 eV, so beside a steep edge they take in its tail.", "The rest of the states lies in shells that aren't named, such as most elements' outer s, or in no orbital, as between the atoms. Most metals' empty p shells aren't projected on, so their neighbours' counts and shares take in part of that weight.", "The d shell of Y is wide enough to take in part of the neighbours' states, so its weight in the filled states and at the Fermi level can be too high.", "These states are calculated without spin–orbit coupling, which would split Se 4p."], "structure": {"cell": {"a": 17.145, "b": 3.824, "c": 7.964, "beta": 105.11}, "sites": [["Y", "4i", 0.1696, 0, 0.6243], ["Y", "4i", 0.1776, 0, 0.0579], ["Y", "4i", 0.4803, 0, 0.2461], ["C", "4i", 0.332, 0, 0.1669], ["Se", "2a", 0, 0, 0], ["Se", "4i", 0.339, 0, 0.6663], ["S", "2c", 0, 0, 0.5]], "relaxed_in": "r²SCAN", "starting_structure": "a calculated one from the Alexandria database"}, "values": {"filled_shells": {"Y 4d": {"electrons_per_atom": 2.0, "centre_eV": null, "lower_mark_eV": null, "upper_mark_eV": -0.7}, "C 2p": {"electrons_per_atom": 3.4, "centre_eV": -2.17, "lower_mark_eV": -3.0, "upper_mark_eV": -1.8}, "Se 4p": {"electrons_per_atom": 4.7, "centre_eV": -4.38, "lower_mark_eV": -5.7, "upper_mark_eV": -3.0}, "S 3p": {"electrons_per_atom": 4.7, "centre_eV": -5.33, "lower_mark_eV": -6.2, "upper_mark_eV": -4.1}}, "states_at_the_fermi_level_per_eV_per_atom": 0.33, "mean_states_per_eV_per_atom_in_ranges_from_the_fermi_level": {"−1.5 to 0 eV": 0.11, "−0.3 to 0 eV": 0.26, "0 to 0.3 eV": 0.3, "0 to 1.5 eV": 0.34}, "shares_at_the_fermi_level_percent": {"Y 4d": 86, "Se 4p": 5, "C 2p": 4, "S 3p": 1, "the rest": 4}, "states_at_the_fermi_level_per_eV_per_atom_of_its_element": {"Y 4d": 0.56, "C 2p": 0.073, "Se 4p": 0.064, "S 3p": 0.049}}, "ground_state": {"method": "r²SCAN", "program": "our DFT code", "energy_above_hull_meV_per_atom": 0, "magnetic_order": "none"}, "notes_on_the_results": {"notes": ["Part of Y 4d lies far down, among the s bands, which pull its lower mark down to −10.4 eV, and can pull its centre too, which comes out at −3.68 eV, so neither is given as a value.", "Within 1.5 eV of the Fermi level the density of states, per eV and atom and averaged over about 0.1 eV, is highest (0.62) at the upper end of that range. Within 1.5 eV of the Fermi level it is lowest (0.009) at −1.30 eV."]}, "run_times": {"this_property": ["Our DFT code, r²SCAN single point with density of states (12 atoms, 500 k-points, 2,916-point k-mesh for the density of states): 94 s on 16 vCPUs (AMD EPYC)."]}}